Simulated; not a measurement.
{"formula": "HfFe6Ga6", "space_group": "Immm", "property": "magnetocrystalline anisotropy and orbital moments", "method": {"name": "r²SCAN with spin–orbit coupling, in the projected form, by second variation, summed by tetrahedra, without the spins' canting", "program": "dft", "known_error": "On 20 ferromagnetic metals in our tests, given their measured structures and orders, it had the measured easy direction for 16 and the anisotropy constant within a factor of two for 10, but another order can reverse its sign. r²SCAN has no unique form for spins that can tilt. On 60 random magnets with small cells, in the DFT code but with smearing, older PAW data and coarser k-meshes, the spin–orbit part in its multicollinear form, which we trust less, differed from the projected form's by a median of 21%, and had the other sign for 6."}, "notes": ["The anisotropy field is 2K/M, the magnetic hardness is √(K/μ₀M²), and the bound on the energy product is for a coercivity as large as that field.", "With so heavy an element, second variation can be a third off a self-consistent result.", "The anisotropy is for 0 K, and includes the dipolar energy. We haven't tested the orbital moments against measurements.", "An element's sites are numbered as they come in the structure.", "The remaining notes are on the crystal's structure and ground state.", "r²SCAN can give a metal moments that are too large, or that the real one lacks, and can choose the wrong order."], "values": {"anisotropy_constant_MJ_per_m3": 0.44, "anisotropy_energy_meV_per_magnetic_atom": 0.083, "easy_axis": "a", "hard_axis": "b", "direction_is_clear_of_the_k_point_error": true, "anisotropy_field_T": 1.2, "magnetic_hardness_parameter": 0.83, "bound_on_the_energy_product_kJ_per_m3": 160, "spin_magnetisation_T": 0.9, "orbital_moments_μB": {"spins along a": {"Hf": -0.016, "Fe1": 0.066, "Fe2": 0.069, "Ga1": -0.003, "Ga2": -0.003, "Ga3": -0.003}, "spins along c": {"Hf": -0.023, "Fe1": 0.066, "Fe2": 0.064, "Ga1": -0.003, "Ga2": -0.004, "Ga3": -0.003}}}, "structure": {"cell": {"a": 4.982, "b": 8.441, "c": 8.554}, "sites": [["Hf", "2a", 0, 0, 0], ["Fe", "4h", 0, 0.2584, 0.5], ["Fe", "8k", 0.25, 0.25, 0.25], ["Ga", "4g", 0, 0.3312, 0], ["Ga", "4i", 0, 0, 0.3424], ["Ga", "4j", 0.5, 0, 0.1792]], "relaxed_in": "r²SCAN", "starting_structure": "a calculated one from the Materials Project"}, "ground_state": {"method": "r²SCAN", "program": "dft", "energy_above_hull_meV_per_atom": 0, "magnetic_order": "ferromagnetic"}, "notes_on_the_results": {"notes": ["Spin–orbit coupling is added to the collinear state by second variation. In r²SCAN the spin moments within atomic spheres are Hf −0.16, Fe1 2.53, Fe2 2.52, Ga1 −0.05, Ga2 −0.08, Ga3 −0.08 μB.", "The easiest direction is a. Spins along c cost 0.083 meV per magnetic atom more, and along b, the hardest, 0.224. The barrier between the first two is K = 0.44 MJ/m³, to within about 0.03 from the k-points and how they are summed.", "In meV per magnetic atom, the energy along c less that along a is made of +0.076 from spin–orbit coupling in second variation with smearing, +0.008 from removing the smearing and −0.001 from the dipolar fields between the atoms (without a sample's shape). Half the change in each element's spin–orbit energy is Hf +0.022, Fe +0.050, Ga +0.002. That splits what two elements cause together equally between them, and would add up to the first part if second order were exact.", "Orbital moments are means over a site's atoms, projected on orthogonalised (Löwdin) atomic orbitals, in second variation, and positive where parallel to the atom's spin.", "The dipolar part is summed over the spin density of the run without spin–orbit coupling. It leaves out each atom's field on itself, taking an atom to be all the points that lie nearest to it.", "In its projected form, r²SCAN sees the spin density only along the direction that is being tested, so a tilt of the spins away from that direction has no exchange field. Symmetry lets the spins cant when they lie along some of these directions. The projected form leaves out the energy of that canting, which can exceed the whole anisotropy, and reverse its sign.", "The finest k-mesh has 2,592 points. The directions' energies are summed on it by tetrahedra, which have no smearing but converge more slowly with the k-mesh. The density, the spin and orbital moments and the elements' shares have a Gaussian smearing of 0.1 eV. The PAW data and the cutoff, of 561 eV, are the defaults of the DFT code."]}, "run_times": {"this_property": ["r²SCAN single point (13 atoms, 324 k-points, spin-polarised): 26 s on 8 vCPUs (Intel Xeon).", "NumPy and SciPy, dipolar sum over the spin density: 4 s on 8 vCPUs (Intel Xeon).", "r²SCAN single point with force-theorem magnetic anisotropy, continued from the converged state (13 atoms, 324 k-points, 2,592-point k-mesh for the non-self-consistent bands, spin-polarised): 3.7 min on 8 vCPUs (Intel Xeon).", "Together these used 34 vCPU-minutes."]}}